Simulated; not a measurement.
{"fragment": "AlF3", "formula": "AlF3", "face": "Al₃Ti(110)", "about": "Part of a network of reactions for the thermal atomic layer deposition of Al3Ti on itself. The slab was cut from the crystal at rev-vdW-DF2's lattice (a = 3.833, c = 8.610 Å), and is 8.1 Å thick, with its lowest 57% of atoms held and Al outermost. In rev-vdW-DF2 it had the lowest surface energy of 23 endings of 9 low-index faces that aren't polar, each in its smallest cell, at chemical potentials midway between those of the film's equilibria with its two neighbouring solids. In rev-vdW-DF2's tests of this slab with Cl, CO and an adatom, a finer k-mesh than the energies' moved an energy of adsorption by up to 0.03 eV (1.9%), a wider cell (where the site was the same) by 0.007 eV (0.5%), and more held layers by 0.07 eV (4.5%), where the percentages are of those energies' mean size.", "method": "Plane-wave PAW DFT. rev-vdW-DF2 made the structures and vibrations, from starts that learned potentials proposed, and r²SCAN+rVV10, optB88-vdW and RPBE are single points on those structures. optB88-vdW is close kin to rev-vdW-DF2, so their agreement shows little, and RPBE has no dispersion, so it binds large fragments too weakly. A star marks what is adsorbed. Each fragment is alone in its cell on a clean face, where a film that grows is crowded and rough. Energies are electronic, with no zero-point energy unless they say so. The slab is Al66Ti18, with its lowest 48 atoms held, in a cell of 1.40 nm² by 25 Å, with a dipole correction. Its k-mesh is 2×2 shifted for structures and 3×3 shifted for energies, which are extrapolated from a Gaussian smearing of 0.2 eV. Each energy had a search for lower electronic states. rev-vdW-DF2's also tested for a magnet, and the other methods have spin only where it found one. Free molecules and solids were relaxed in rev-vdW-DF2 too, in cells and meshes of their own, and each method has one cutoff for them and the slab. Atoms count as bonded within 1.22 times the sum of their covalent radii plus 0.1 Å, and hollows of different stacking aren't told apart. Wavenumbers are with the slab held still, so by the reduced mass the stretch of a bond to one of its atoms is too low, by up to about half where that atom is much the lighter.", "search": "The learned potential PET-MAD relaxed 112 starts, which were made by docking it at random sites. It then tried 64 changes to the lowest. Another learned potential relaxed 144 more starts. DFT relaxed 3 of the proposed structures.", "known_errors": ["Against 9 binding energies of H, O and small molecules on Ru, Rh and Ir, derived from measurements, the mean absolute error was 0.33 eV (29% of the mean size) in rev-vdW-DF2, 0.49 (43%) in r²SCAN+rVV10, 0.33 (29%) in optB88-vdW and 0.29 (25%) in RPBE. In rev-vdW-DF2, all of them were too strong. RPBE's error is mostly that of NH₃ and two alkanes, which it binds too weakly or not at all. In rev-vdW-DF2, 7 differences between them of over 0.2 eV (0.61 on average) were 25% off, and 100% had the right sign. So rev-vdW-DF2 missed our pass mark (0.2 eV and 25%, with differences under 50% off and 85% right in sign). Trends between faces are barely tested. No measured case had a halogen, a precursor or a large ligand, or was on Mo or a compound.", "In all 26 whole reactions that were checked against tabulated enthalpies (of metal halides, carbonyls and RuO₄), all four methods put the way from the gaseous precursor to the film too far uphill, by a mean 1.6 to 1.9 eV a molecule (47% to 57% of the mean size). Their spread doesn't show this error, and how it's shared among the steps is unknown.", "A random 75 early fragments were searched again, about three times as hard and from another seed. In rev-vdW-DF2 that found a state over 0.1 eV lower (3% of a mean formation energy) in 6 of them, by at most 0.8 eV. The larger ones among them had had about 50 to 65 starts on PET-MAD, where later ones have 112."], "first_starts_that_became_something_else_on_PET-MAD": {"AlF2* + F*": 4}, "adsorption_energy_eV": {"reaction": "AlF3(g) → AlF3*", "rev-vdW-DF2": -2.15, "r²SCAN+rVV10": -2.41, "optB88-vdW": -2.16, "RPBE": -1.58, "range": "0.83 eV, 40% of their mean size (0.26 eV without RPBE)", "signs": "agree"}, "formation_energy_eV": {"reaction": "Al(solid) + 3 HF(g) → AlF3* + 1.5 H2(g)", "rev-vdW-DF2": -5.87, "r²SCAN+rVV10": -6.2, "optB88-vdW": -6.23, "RPBE": -5.09, "range": "1.14 eV, 19% of their mean size (0.36 eV without RPBE)", "signs": "agree"}, "desorption": {"about": "Whole, by detailed balance with an ideal gas, assuming that every collision sticks with no barrier, on 15 sites a nm². It may react sooner. The adsorbate's atoms vibrate harmonically on a rigid slab, with imaginary modes and those under 50 cm⁻¹ raised to that, which understates the entropy of what is loosely bound.", "°C": [200, 300, 400], "rev-vdW-DF2_zero_point_change_on_adsorbing_eV": 0.01, "free_energy_of_adsorption_at_10_Pa_eV": {"rev-vdW-DF2": [-0.89, -0.63, -0.39], "r²SCAN+rVV10": [-1.15, -0.9, -0.65], "optB88-vdW": [-0.9, -0.65, -0.4], "RPBE": [-0.32, -0.06, 0.19]}, "log10_rate_constant_per_s": {"rev-vdW-DF2": [-5.5, -1.7, 1.0], "r²SCAN+rVV10": [-8.3, -4.0, -1.0], "optB88-vdW": [-5.7, -1.8, 0.9], "RPBE": [0.6, 3.3, 5.3], "range": [8.9, 7.3, 6.3], "range_without_RPBE": [2.8, 2.3, 2.0]}}, "in_rev-vdW-DF2": {"bonded": "Al to 4 Al and 1 Ti; F to 1 Al (×2)", "bonds_to_the_slab_Å": {"Al1–Ti(s)": [2.76], "Al1–Al(s)": [2.82, 2.82, 3.04, 3.04], "F2–Al(s)": [1.9], "F3–Al(s)": [1.9]}, "own_bonds_Å": {"Al1–F2": 1.84, "Al1–F3": 1.84, "Al1–F4": 1.68}, "bader_charge_e": -1.15, "bader_charges_e": {"Al1": 1.66, "F2": -0.96, "F3": -0.96, "F4": -0.88}, "work_function_eV": {"clean": 4.3, "with_it": 4.82}, "d_band_centre_of_the_bonded_atoms_when_clean_eV": 1.23, "largest_move_of_a_slab_atom_Å": 0.13, "wavenumbers_cm-1": "86 88 118 126 192 204 213 305 369 460 487 770", "poses_and_their_eV_above_it_on_the_structures_mesh": [["Al to 4 Al and 1 Ti; F to 1 Al (×2)", 0.0], ["Al to 4 Al and 1 Ti; F to 1 Al (×2)", 0.07]], "structure_Å": "Al1 0.00 0.00 1.46; F2 -1.11 -1.41 1.87; F3 -1.11 1.41 1.87; F4 1.14 0.00 2.69; Ti(s) 0.19 0.00 -1.29; Al(s) 1.55 2.13 -0.06; Al(s) -1.24 -2.14 0.12; Al(s) -1.24 2.14 0.12; Al(s) 1.54 -2.13 -0.07"}, "run_times": ["a search for a fragment's poses with the learned potential PET-MAD (88 atoms): 379 s on 16 vCPUs (Intel Xeon).", "relaxations with a learned potential, and not DFT (88 atoms): 20 s on one shared H100.", "rev-vdW-DF2 relaxation of a slab, 4 runs (84 to 88 atoms): 22 to 181 s each on 16 vCPUs (AMD EPYC, Intel Xeon).", "rev-vdW-DF2 single point on a slab, with a search for lower electronic states, 3 runs (84 to 88 atoms): 16 to 413 s each on 16 vCPUs (AMD EPYC, Intel Xeon).", "r²SCAN+rVV10 single point on a slab, with a search for lower electronic states, 2 runs (84 to 88 atoms): 87 to 103 s each on 16 vCPUs (AMD EPYC).", "optB88-vdW single point on a slab, with a search for lower electronic states, 2 runs (84 to 88 atoms): 23 to 33 s each on 16 vCPUs (AMD EPYC).", "RPBE single point on a slab, with a search for lower electronic states, 2 runs (84 to 88 atoms): 21 to 31 s each on 16 vCPUs (AMD EPYC).", "rev-vdW-DF2 force constants of an adsorbate by finite differences in the DFT code (88 atoms): 216 s on 16 vCPUs (AMD EPYC)."]}